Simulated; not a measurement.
{"formula": "Ca3Al2(SO4)(OH)2F8·2H2O", "space_group": "C2/c", "property": "elastic stiffness", "method": {"name": "r²SCAN, from the stresses under strains of about 1% with the atoms relaxed, at 0 K", "program": "dft", "known_error": "In our tests of r²SCAN on semiconductors and insulators without moments, the bulk modulus was typically 6% from the measured one (167 crystals), and the shear modulus 4%, mostly too high (57)."}, "notes": ["The constants are the independent ones, in Voigt's notation, with x along a and y in the plane of a and b.", "The first three moduli are a polycrystal's, as Hill's means of Reuss's and Voigt's bounds, and they give the sound speeds and the Debye temperature. The hydrostatic bulk modulus is a single crystal's, in the limit of zero pressure. The minimum conductivity is Cahill's estimate of what vibrations alone would carry in the same solid fully disordered, at high temperature, and isn't the crystal's.", "An elastically stable crystal can still have unstable vibrations.", "The remaining notes are on the crystal's structure and ground state.", "The gap in r²SCAN is typically 20 to 30% too narrow, by our tests."], "structure": {"cell": {"a": 13.948, "b": 8.591, "c": 9.937, "beta": 93.98}, "sites": [["Ca", "4e", 0, 0.0288, 0.25], ["Ca", "8f", 0.2468, 0.218, 0.1928], ["Al", "8f", 0.2016, 0.1007, 0.5128], ["H", "8f", 0.0525, 0.3658, 0.1271], ["H", "8f", 0.0631, 0.2374, 0.0195], ["H", "8f", 0.13, 0.362, 0.5713], ["S", "4e", 0, 0.6574, 0.25], ["O", "8f", 0.0345, 0.4402, 0.6418], ["O", "8f", 0.0725, 0.2572, 0.1157], ["O", "8f", 0.0782, 0.2389, 0.8089], ["O", "8f", 0.1918, 0.3107, 0.5637], ["F", "8f", 0.0905, 0.0466, 0.576], ["F", "8f", 0.1402, 0.1198, 0.3468], ["F", "8f", 0.2343, 0.0989, 0.9758], ["F", "8f", 0.2359, 0.4413, 0.3206]], "relaxed_in": "r²SCAN", "starting_structure": "a measured one from the Crystallography Open Database"}, "values": {"bulk_modulus_GPa": 66.5, "shear_modulus_GPa": 32.2, "young_modulus_GPa": 83.2, "poisson_ratio": 0.29, "elastically_stable": true, "elastic_constants_GPa": {"C11": 111, "C12": 37.0, "C13": 41.3, "C22": 138, "C23": 49.9, "C33": 107, "C44": 39.0, "C55": 35.3, "C66": 19.2, "C15": -13.9, "C25": -0.8, "C35": -9.2, "C46": -3.2}, "density_g_per_cm3": 2.75, "hydrostatic_bulk_modulus_GPa": 64.9, "bulk_modulus_bounds_GPa": [64.9, 68.1], "shear_modulus_bounds_GPa": [30.5, 33.9], "universal_anisotropy_index": 0.61, "bulk_over_shear_modulus": 2.06, "young_moduli_along_x_y_z_GPa": [89.0, 111, 80.4], "linear_compressibilities_along_x_y_z_per_TPa": [6.22, 3.56, 5.63], "longitudinal_sound_speed_km_per_s": 6.31, "transverse_sound_speed_km_per_s": 3.42, "mean_sound_speed_km_per_s": 3.82, "debye_temperature_K": 517, "minimum_lattice_thermal_conductivity_W_per_m_K": 1.5}, "measured": ["Measured: density 2.738 g/cm³ (creedite, single crystal, calculated from X-ray cell)."], "ground_state": {"method": "r²SCAN", "program": "dft", "energy_above_hull_meV_per_atom": 0, "magnetic_order": "none"}, "run_times": {"this_property": ["r²SCAN relaxation in a fixed cell for the elastic constants, 9 runs (56 atoms, 36 k-points): from 26 s (6 steps) to 2.5 min (7 steps) on 16 vCPUs, summing to 7.1 min."]}}